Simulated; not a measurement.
{"formula": "EuAg2GeSe4", "space_group": "I222", "property": "band gap", "method": {"name": "HSE06, without phonons or spin–orbit coupling", "program": "our DFT code", "known_error": "In our tests on three rock-salt chalcogenides of divalent europium, HSE06's gap was 1 to 1.5 eV narrower than the measured one, and we have no test on its other compounds."}, "notes": ["Whether the gap is direct is judged in the zone of the magnetic cell, which is twice as large as the crystal's primitive cell and folds its bands.", "With divalent europium this gap depends on the code: VASP's is usually about 0.3 eV narrower than our DFT code's.", "HSE06 with spin–orbit coupling isn't set up here for magnets.", "The remaining notes are on the crystal's structure and ground state.", "r²SCAN can make the volume of a compound of divalent Eu 5% too small.", "r²SCAN puts europium's filled 4f states too high, so the real gap may be much wider than r²SCAN's.", "r²SCAN+rVV10 can choose the wrong magnetic order, or give one to a crystal that really has none."], "values": {"band_gap_eV": 0.64, "gap_type": "direct", "least_direct_gap_eV": 0.64, "band_gap_with_spin_orbit_eV": null}, "structure": {"cell": {"a": 7.131, "b": 7.131, "c": 7.742}, "sites": [["Ag", "4i", 0, 0, 0.3098], ["Eu", "2b", 0.5, 0, 0], ["Ge", "2d", 0, 0.5, 0], ["Se", "8k", 0.1927, 0.3048, 0.8288]], "relaxed_in": "r²SCAN+rVV10", "starting_structure": "a calculated one from the Alexandria database"}, "ground_state": {"method": "r²SCAN+rVV10", "program": "our DFT code", "energy_above_hull_meV_per_atom": 6, "band_gap_eV": 0.15, "magnetic_order": "antiferromagnetic"}, "run_times": {"this_property": ["Our DFT code, HSE06 single point with band energies, 3 runs (16 atoms, 3×3×3 k-mesh, spin-polarised): from 74 s (bands at 7 k-points) to 3.7 min (bands at 8 k-points) on 16 vCPUs, summing to 8.4 min.", "Our DFT code, PBEsol+U single point, 2 runs (16 atoms, 8 k-points, spin-polarised): 15 to 19 s each on 4 vCPUs (Intel Xeon).", "Our DFT code, PBEsol+U search for the lowest filling of the orbitals (16 atoms, 8 k-points, spin-polarised, light settings): 20 s on 4 vCPUs (Intel Xeon).", "Together these used 2.3 vCPU-hours."]}}